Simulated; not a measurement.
{"formula": "CeCu2Si2", "space_group": "I4/mmm", "property": "the elastic constants, and the bulk, shear and Young's moduli", "method": {"name": "small strains, starting from the crystal as relaxed in vdW-DF-cx", "program": "VASP 6.6.1", "run_in": "vdW-DF-cx", "as_run": ["VASP strained the relaxed crystal, in vdW-DF-cx."], "in_general": "The cell is strained slightly along each independent direction, its atoms are relaxed, and the elastic constants are read from the stresses, in the ground state's own method and magnetic order. The moduli are Hill's means for a dense polycrystal at 0 K. They say how a perfect crystal gives at first, and nothing of when it yields or breaks. Our DFT code, VASP or ABINIT gives the forces and stresses, and our own scripts fit the constants to them. Outside our DFT code they also relax the atoms, and they correct VASP's stress for its cutoff."}, "notes": ["VASP strained the relaxed crystal, in vdW-DF-cx."], "values": {"bulk_modulus_in_GPa": 125, "shear_modulus_in_GPa": 78, "Young's_modulus_in_GPa": 193}, "structure": {"cell": {"a": 4.054, "c": 9.732}, "sites": [["Ce", "2a", 0, 0, 0], ["Cu", "4d", 0, 0.5, 0.25], ["Si", "4e", 0, 0, 0.3789]], "relaxed_in": "vdW-DF-cx", "starting_structure": "a measured one from the Crystallography Open Database"}, "notes_on_the_results": {"notes": ["Elastic constants in GPa (atoms relaxed under strains of about 2%, x along a and y in the plane of a and b): C₁₁ = 223, C₁₂ = 57.7, C₁₃ = 89.9, C₃₃ = 201, C₄₄ = 93.8, C₆₆ = 71.8.", "A polycrystal, by Hill's mean: bulk modulus 125 GPa, shear modulus 77.5 GPa, Young's modulus 193 GPa, Poisson's ratio 0.24."]}, "run_times": {"this_calculation": ["The learned potential PET-OMat, finite-difference Hessian to precondition DFT's relaxation, 4 runs (5 atoms): 7 to 9 s each on 4 vCPUs (Intel Xeon), summing to 32 s.", "VASP, vdW-DF-cx relaxation in a fixed cell for the elastic constants, 4 runs (5 atoms, 17×17×17 k-mesh): from 8.3 min to 38 min (both of those: 3 steps) on 16 vCPUs (Intel Xeon), summing to 94 min.", "Together these used 25 vCPU-hours."]}}